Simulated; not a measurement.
{"formula": "K4Zn2SnSi", "space_group": "Amm2", "property": "Bader charges", "method": {"name": "r²SCAN, with Bader's analysis of the density", "program": "our DFT code", "known_error": "In our tests on over 100 crystals, our DFT code's and VASP's mean charges of an element differed by 0.01 e in the median, and by about 0.3 e at most, in perchlorates, where our DFT code's match a calculation with all the electrons."}, "notes": ["A Bader charge is not an oxidation state: in a salt it's usually smaller, and in an alloy it also counts how the atoms share the space.", "Our own script averages the atoms' charges, and gives any maximum of the density on a bond between two like atoms of a non-metal or metalloid to those atoms.", "The values leave out spin–orbit coupling."], "values": {"mean_charges_e": {"K": 0.73, "Zn": -0.28, "Sn": -1.22, "Si": -1.13}, "mean_basin_volumes_Å3": {"K": 25.3, "Zn": 31.3, "Sn": 55.4, "Si": 45.2}}, "structure": {"cell": {"a": 6.256, "b": 10.652, "c": 7.938}, "sites": [["K", "4d", 0, 0.1637, 0], ["K", "4e", 0.5, 0.1729, 0.2937], ["Zn", "4c", 0.2704, 0, 0.6671], ["Sn", "2a", 0, 0, 0.4205], ["Si", "2b", 0.5, 0, 0.9002]], "relaxed_in": "r²SCAN", "starting_structure": "a calculated one from the Open Quantum Materials Database"}, "ground_state": {"method": "r²SCAN", "program": "our DFT code", "energy_above_hull_meV_per_atom": 0, "magnetic_order": "none"}, "notes_on_the_results": {"notes": ["The remaining notes are on the crystal's structure and ground state.", "At its size, the gap in r²SCAN is typically 20 to 40% too narrow, by our tests, and can be under half the real one."]}, "run_times": {"this_property": ["Our DFT code, r²SCAN single point with Bader charges (8 atoms, 144 k-points): 14 s on 4 vCPUs (AMD EPYC)."]}}